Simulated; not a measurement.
{"formula": "Rh2O3", "space_group": "R-3c", "property": "the cohesive energy", "method": {"name": "diffusion Monte Carlo on cohesion, starting from the crystal as relaxed in r²SCAN", "program": "QMCPACK 4.4.0; Quantum ESPRESSO 7.5", "as_run": ["QMCPACK calculated the energy by diffusion Monte Carlo, with the nodes of LDA's orbitals, for the structure that r²SCAN relaxed, and moved no atom."], "by_quantity": ["cohesive energy: diffusion Monte Carlo"], "in_general": "Fixed-node diffusion Monte Carlo on LDA's orbitals with ccECP pseudopotentials, extrapolated from two supercells and two time steps, without vibrations or spin–orbit coupling. In our tests this set-up missed twelve simple crystals' measurements without zero-point energy (Goldzak et al., 2022) by 0.05 eV per atom on average and 0.12 at most. r²SCAN's average was 0.06. This set-up missed some compounds of Ti or later groups' metals by up to 0.8. Quantum ESPRESSO gives the crystal's orbitals and size corrections, and QMCPACK its energy. The free atoms are QMCPACK's on PySCF's orbitals, or PySCF's alone for H, Li, Be, Na and Mg. Our own scripts extrapolate the energies.", "caveats": ["In our tests, compounds of Nb, Mo, Rh, Pd, W and Pt were bound too weakly, by up to 1.5 eV for each such atom, so the cohesive energy of Rh₂O₃ may be up to 0.60 eV per atom too low, beyond its error.", "Spin–orbit coupling, which is left out, lowers the free atoms by about 0.07 eV per atom, by measured or calculated levels, so the cohesive energy of Rh₂O₃ is too high by up to about that much, here and in a functional alike.", "The error is that of the walks' statistics and of the extrapolation from two supercells to an endless crystal, with an allowance for the fixed nodes and the pseudopotentials. That allowance, 0.06 eV per atom, mostly cancels between two forms of one formula. But a run scatters by about 0.02, or about its statistical error where that is larger, and such scatter doesn't cancel."]}, "notes": ["QMCPACK calculated the energy by diffusion Monte Carlo, with the nodes of LDA's orbitals, for the structure that r²SCAN relaxed, and moved no atom.", "The error is that of the walks' statistics and of the extrapolation from two supercells to an endless crystal, with an allowance for the fixed nodes and the pseudopotentials. That allowance, 0.06 eV per atom, mostly cancels between two forms of one formula. But a run scatters by about 0.02, or about its statistical error where that is larger, and such scatter doesn't cancel. The statistical error is a chosen aim, which longer walks would lower."], "caution": "Some of these results are doubtful; see the notes after them.", "structure": {"cell": {"a": 5.139, "c": 13.879}, "sites": [["Rh", "12c", 0, 0, 0.151], ["O", "18e", 0.2998, 0, 0.25]], "relaxed_in": "r²SCAN", "starting_structure": "a calculated one from the Materials Project"}, "values": {"cohesive_energy_by_diffusion_Monte_Carlo_in_eV_per_atom": 4.31, "correction_by_diffusion_Monte_Carlo_to_the_cohesive_energy_in_eV_per_atom": null}, "notes_on_the_results": {"notes": ["Cohesive energy by diffusion Monte Carlo: 4.31 ± 0.08 eV per atom, from free atoms with the same pseudopotentials, without zero-point motion.", "r²SCAN itself gives 4.77 eV per atom. The difference, −0.46, doesn't count as a correction, since this set-up may have a larger error for such a compound.", "The walks were in supercells of 10 and 30 atoms at a time step of 0.025 Ha⁻¹, and in the smaller at 0.05 too. Their cohesive energies were first corrected in LDA, by −0.090 and −0.005 eV per atom for their k-points, and by −0.988 and −0.329 for their size, after Kwee, Zhang and Krakauer (2008). The extrapolation to an endless crystal then changes the larger's by +0.000, and that to no time step by −0.063. The walks' statistics alone give an error of 0.041. In our tests, compounds of Nb, Mo, Rh, Pd, W and Pt were bound too weakly, by up to 1.5 eV for each such atom, so the cohesive energy of Rh₂O₃ may be up to 0.60 eV per atom too low, beyond its error. Spin–orbit coupling, which is left out, lowers the free atoms by about 0.07 eV per atom, by measured or calculated levels, so the cohesive energy of Rh₂O₃ is too high by up to about that much, here and in a functional alike."], "on_the_method": {"uncertainty_of_the_calculation": {"cohesive energy": "0.08 eV per atom"}}}, "run_times": {"this_calculation": ["Quantum ESPRESSO, LDA ground states without and with the KZK finite-size correction (10 atoms, 144 k-points, 420 Ry cutoff): 12 min on 16 vCPUs (AMD EPYC)."]}}